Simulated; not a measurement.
{"formula": "YCuZnAl", "space_group": "F-43m", "property": "orbital make-up of the electronic states", "method": {"name": "r²SCAN, with Löwdin's projections of the states", "program": "our DFT code", "known_error": "In our tests on 61 crystals, our DFT code and VASP agreed within 0.05 eV on a centre and 1 point on a share nine times in ten, but another choice of orbitals often changes a share by 10 to 60% of itself, and typically moves a centre by 0.1 eV, or by 0.3 for an early metal's d and 0.7 for a metal's p."}, "notes": ["Our DFT code projects the states on free atoms' orbitals, made orthogonal by Löwdin's method, and our own script averages over energy, so counts and shares are approximate.", "A shell's centre is the mean energy of the middle 80% of its filled states, over all its element's atoms, and its marks are the means around their 10% and 90% points. Its count includes its share of the bonds, so a formally empty shell has one too.", "In our tests against measurement (in arXiv:1505.05245 and arXiv:2007.11150), r²SCAN put the d states of Zn and Cd 1.6 to 3.2 eV too high.", "Energies are from the Fermi level, and states are counted down to −12 eV, or −17 for Y 4d, Zn 3d and Al 3p. A shell may have gaps between its marks, so its centre is a mean and needn't be a level. Weight in a distant band can pull a mark far out, and the centre too.", "Densities of states are of both spins, and are converged to about 5%, except beside narrow peaks and in dips. Those at the Fermi level are averaged over about 0.1 eV, so beside a steep edge they take in its tail.", "The rest of the states lies in shells that aren't named, such as most elements' outer s, or in no orbital, as between the atoms. Most metals' empty p shells aren't projected on, so their neighbours' counts and shares take in part of that weight.", "The d shell of Y is wide enough to take in part of the neighbours' states, so its weight in the filled states and at the Fermi level can be too high."], "structure": {"cell": {"a": 6.501}, "sites": [["Y", "4a", 0, 0, 0], ["Cu", "4c", 0.25, 0.25, 0.25], ["Zn", "4d", 0.75, 0.75, 0.75], ["Al", "4b", 0.5, 0.5, 0.5]], "relaxed_in": "r²SCAN", "starting_structure": "a calculated one from the Open Quantum Materials Database"}, "values": {"filled_shells": {"Y 4d": {"electrons_per_atom": 2.8, "centre_eV": -2.81, "lower_mark_eV": -6.2, "upper_mark_eV": -0.7}, "Cu 3d": {"electrons_per_atom": 9.7, "centre_eV": -3.47, "lower_mark_eV": -4.0, "upper_mark_eV": -2.7}, "Zn 3d": {"electrons_per_atom": 9.9, "centre_eV": -7.99, "lower_mark_eV": -8.2, "upper_mark_eV": -7.9}, "Al 3p": {"electrons_per_atom": 2.8, "centre_eV": -3.05, "lower_mark_eV": -6.3, "upper_mark_eV": -1.0}}, "states_at_the_fermi_level_per_eV_per_atom": 0.25, "mean_states_per_eV_per_atom_in_ranges_from_the_fermi_level": {"−1.5 to 0 eV": 0.33, "−0.3 to 0 eV": 0.24, "0 to 0.3 eV": 0.28, "0 to 1.5 eV": 0.31}, "shares_at_the_fermi_level_percent": {"Y 4d": 45, "Al 3p": 22, "Cu 3d": 6, "Zn 3d": 1, "the rest": 26}, "states_at_the_fermi_level_per_eV_per_atom_of_its_element": {"Y 4d": 0.45, "Cu 3d": 0.061, "Zn 3d": 0.008, "Al 3p": 0.23}}, "ground_state": {"method": "r²SCAN", "program": "our DFT code", "energy_above_hull_meV_per_atom": 98, "magnetic_order": "none"}, "notes_on_the_results": {"notes": ["Within 1.5 eV of the Fermi level the density of states, per eV and atom and averaged over about 0.1 eV, is highest (0.67) at −1.40 eV. Within 1.5 eV of the Fermi level it is lowest (0.17) at +0.85 eV."]}, "run_times": {"this_property": ["Our DFT code, r²SCAN single point with density of states (4 atoms, 10×10×10 k-mesh, 18×18×18 k-mesh for the density of states): 11 s on 4 vCPUs (AMD EPYC)."]}}